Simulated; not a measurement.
{"formula": "MgHfO3", "space_group": "R-3", "property": "band gap under pressure", "method": {"name": "r²SCAN, from cells of slightly less and more volume with the shape and atoms relaxed, at 0 K", "program": "dft", "known_error": "In our tests of r²SCAN on nine mostly stiff crystals without moments, the gap's dE/d ln V was on average 1.0 eV from the measured one and its dE/dP 7 meV per GPa, though a soft crystal's error per GPa can be many times that."}, "notes": ["The slopes leave out spin–orbit coupling, which can change them.", "The remaining notes are on the crystal's structure and ground state.", "The gap in r²SCAN is typically 20 to 30% too narrow, by our tests."], "caution": "Some of these results are doubtful; see the notes after them.", "structure": {"cell": {"a": 5.303, "c": 14.121}, "sites": [["Mg", "6c", 0, 0, 0.145], ["Hf", "6c", 0, 0, 0.3564], ["O", "18f", 0.0057, 0.3028, 0.2513]], "relaxed_in": "r²SCAN", "starting_structure": "a calculated one from the Alexandria database"}, "values": {"gap_slope_with_pressure_meV_per_GPa": -0.5, "gap_slope_with_log_volume_eV": 0.07, "least_direct_gap_slope_with_log_volume_eV": 0.03, "hydrostatic_bulk_modulus_GPa": 159}, "ground_state": {"method": "r²SCAN", "program": "dft", "energy_above_hull_meV_per_atom": 56, "band_gap_eV": 5.62, "band_gap_with_spin_orbit_eV": 5.61, "magnetic_order": "none"}, "notes_on_the_results": {"notes": ["With 2% less and more volume (steps of 0.02 in ln V), and the shape and atoms relaxed, the pressure changes by +3.30 and −3.04 GPa, which is a bulk modulus of 159 GPa. Each 1% of volume changes a by 0.27% and c by 0.46%.", "The r²SCAN gap changes by −3 meV when squeezed and by 0 meV when stretched, so dE/d ln V is 0.07 eV and dE/dP is −0.5 meV per GPa. The two sides differ, so that slope is rough.", "The least direct gap changes by −2 meV when squeezed and by −1 meV when stretched, so its dE/d ln V is 0.03 eV and its dE/dP is −0.2 meV per GPa. The two sides differ, so that slope is rough.", "A slope of under 1 eV in the volume is within the method's error, so even its sign is unsure.", "The remaining notes are on the crystal's structure and ground state.", "Another structure of this formula, one from Alexandria in space group R3c, lies 24 meV per atom below the crystal."]}, "run_times": {"this_property": ["r²SCAN relaxation in a fixed cell, 5 runs (10 atoms, 7×7×7 k-mesh): from 7 s (1 step) to 15 s (4 steps) on 16 vCPUs (AMD EPYC), summing to 53 s.", "r²SCAN single point with band energies, 3 runs (10 atoms, 98 k-points): from 8 s (bands at 55 k-points) to 10 s (bands at 54 k-points) on 4 vCPUs (AMD EPYC), summing to 28 s.", "Together these used 16 vCPU-minutes."]}}